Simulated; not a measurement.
{"formula": "Bi2W3O10(TeO3)2", "space_group": "C2/c", "property": "large polarons", "method": {"name": "r²SCAN, by Fröhlich's model and Feynman's solution of it, from the band masses, the Born charges and the vibrations at Γ", "program": "dft", "known_error": "In our tests on six simple semiconductors and halides, the electrons' coupling lay within 20% of the value that follows from measurements in five (listed by Devreese, arXiv:cond-mat/0004497) and was half of it in CuCl (whose measured phonon we took from memory), and holes, edges of d or f bands and compounds of Pb, Bi or Po weren't tested."}, "notes": ["Spin–orbit coupling is left out. Where an edge is made of the levels of Bi or W or Te, other than s levels, it can change that carrier's mass severalfold, and the other values change with the mass.", "Masses are in electron masses, at the polar phonons' energy from each band edge, and α is the Fröhlich coupling. The model leaves out short-range forces, which can trap a carrier whatever its α.", "Here k is in the reciprocal vectors of the cell that is given.", "The remaining notes are on the crystal's structure and ground state.", "With spin–orbit coupling a gap in r²SCAN is usually too narrow, so it needn't be nearer the real one than the gap without."], "caution": "The crystal's structure or ground state is in some doubt; see the notes after the results.", "values": {"electron_frohlich_coupling": null, "electron_polaron_binding_meV": null, "electron_polaron_mass_m_e": null, "hole_frohlich_coupling": 7.03, "hole_polaron_binding_meV": null, "hole_polaron_mass_m_e": null, "mean_longitudinal_polar_phonon_meV": 54}, "structure": {"cell": {"a": 21.457, "b": 5.57, "c": 12.953, "beta": 124.2}, "sites": [["Bi", "8f", 0.2227, 0.1726, 0.3443], ["W", "4e", 0, 0.3605, 0.25], ["W", "8f", 0.1276, 0.145, 0.9646], ["Te", "8f", 0.0936, 0.303, 0.6555], ["O", "8f", 0.0436, 0.343, 0.8763], ["O", "8f", 0.0476, 0.1548, 0.3753], ["O", "8f", 0.0848, 0.4173, 0.2391], ["O", "8f", 0.1202, 0.111, 0.794], ["O", "8f", 0.1256, 0.0644, 0.0971], ["O", "8f", 0.1964, 0.3722, 0.0295], ["O", "8f", 0.1925, 0.3943, 0.7183], ["O", "8f", 0.1953, 0.1145, 0.4909]], "relaxed_in": "r²SCAN", "starting_structure": "a calculated one from the Materials Project"}, "ground_state": {"method": "r²SCAN", "program": "dft", "energy_above_hull_meV_per_atom": 0, "magnetic_order": "none"}, "notes_on_the_results": {"notes": ["ε∞ is 5.25 and ε₀ is 33.5, and 1/ε∞ − 1/ε₀, as a mean over directions, is 0.160. The longitudinal polar modes that screen most lie between 17 and 108 meV. One mean stands for them only roughly.", "Electrons, at Γ: the conductivity mass is 4.9, and α uses ⟨√m⟩² = 6.8. Summed over the polar modes, α is 7.03, and with a mean phonon of 55 meV the length √(ħ/2mω) is 3.2 Å. The polaron is bound by 448 meV, and its mass is 190. With the band's anisotropy, the coupling adds to the polaron's mass, to first order, as α = 11.33 would in a round band. By direction and band, the masses run from about 1.8 to 60 or more, so one mass stands for them only roughly. The polaron's binding and mass are unsure, since so strongly coupled a carrier may well trap itself and hop, which a large polaron's model doesn't describe. Many carriers would lie further from the edge than the band was followed, so the conductivity mass and the polaron's mass are rough. None of these numbers for the electrons counts as a value, since in some directions their band turns back short of the energy at which its mass is fitted, so that the fitted masses jump from one direction to the next, and since in r²SCAN another valley at a point near k = (1, 0.24, 0), or a flat stretch of the band, lies within 0.05 eV of their edge, and the model leaves that out.", "Holes, at Γ: the conductivity mass is 5.6, and α uses ⟨√m⟩² = 6.6. Summed over the polar modes, α is 7.03, and with a mean phonon of 54 meV the length √(ħ/2mω) is 3.3 Å. The polaron is bound by 443 meV, and its mass is 160. With the band's anisotropy, the coupling adds to the polaron's mass, to first order, as α = 9.39 would in a round band. By direction and band, the masses run from about 1.8 to 49 or more, so one mass stands for them only roughly. The polaron's binding and mass count as no value, since so strongly coupled a carrier may well trap itself and hop, which a large polaron's model doesn't describe.", "Each band within 0.12 eV of an edge is calculated out to 0.4 Å⁻¹ from it, and interpolated smoothly between the calculated directions. The conductivity mass is from the carriers' mean squared speed in those bands, by Boltzmann's weights. Their kT is set to two fifths of the phonons' energy, so that a parabolic band's current would be carried at that energy.", "For the coupling and the range of masses, a band is taken as a parabola in each direction, which understates α and the polaron's mass where it flattens further out. Where it doesn't reach the phonons' energy, the parabola is fitted where it comes nearest to that, and is rough. In the coupling, a split-off band counts by its Boltzmann factor at 300 K, or is left out if it's over 0.04 eV away and flat in some direction. A polaron's mass is the conductivity mass times the factor that Feynman's whole solution gives for the ellipsoid that best fits its band.", "The remaining notes are on the crystal's structure and ground state.", "The ground state's band edges weren't searched for again with spin–orbit coupling, so its gap with that may be too wide.", "Without spin–orbit coupling, a wide gap in r²SCAN of an oxide of Bi is typically within about 10% of the measured edge of absorption."]}, "run_times": {"this_property": ["r²SCAN DFPT Γ-point phonons, permittivity and Born charges with their ground state (46 atoms, 24 k-points, further k-points of its own for the field's response): 3.8 min on 16 vCPUs (AMD EPYC).", "r²SCAN single point with band energies, 2 runs (46 atoms, 24 k-points): 18 s (bands at 15 k-points) and 92 s (bands at 105 k-points) on 16 vCPUs.", "Together these used 90 vCPU-minutes."]}}